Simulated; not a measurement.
{"formula": "PbZrO3", "space_group": "P4mm", "property": "Seebeck coefficient against doping and temperature", "of": {"carriers": "electrons"}, "method": {"name": "Boltzmann equation at a constant relaxation time, on HSE06's bands with spin–orbit coupling, as our own script fitted them to its levels and r²SCAN's", "program": "The DFT code and BoltzTraP2 26.3.1", "known_error": "In our only tests with gaps over 1 eV in r²SCAN, on three oxides and TiCoSb, whose gaps reach 2.2 eV, it fell short of all 14 measured coefficients, typically by a third."}, "notes": ["BoltzTraP2 interpolated the bands from 192 k-points that symmetry leaves distinct, and misses further points near the edges by about 1 meV.", "Each mass is that of one parabolic band with as many electrons and the same conductivity or Seebeck coefficient.", "The values without an axis are for grains of all orientations side by side.", "While one sign of carrier conducts, the coefficient depends on how the relaxation time changes with energy, and not on its length. The second set of values has scattering in proportion to the density of states, which in doped crystals missed measurements by more, nearly always falling short, and sometimes had the wrong sign.", "The highest power factor is sought among the dopings of 10¹⁷ to 10²¹ per cm³ that give the coefficient the carriers' own sign, and leave the Fermi level within 0.5 eV of the gap.", "Doping only moves the Fermi level in the static crystal's bands, which is crude at 10²¹ per cm³. Phonon drag and polarons are left out, and whether the crystal can be so doped or so heated isn't calculated.", "The remaining notes are on the crystal's structure and ground state.", "The gap in r²SCAN is typically 20 to 30% too narrow, by our tests.", "With spin–orbit coupling a gap in r²SCAN is usually too narrow, so it needn't be nearer the real one than the gap without."], "caution": "Some of these results are doubtful; see the notes after them.", "values": {"net_doping_per_cm3": [1e+18, 1e+19, 1e+20, 1e+21], "seebeck_coefficient_microvolt_per_K": {"300 K": [-367, -179, -51, null], "600 K": [-455, -261, -97, null], "900 K": [-508, -312, -135, null]}, "seebeck_coefficient_with_scattering_by_density_of_states_microvolt_per_K": {"300 K": [-326, -141, -29, null], "600 K": [-408, -215, -61, null], "900 K": [-457, -261, -90, null]}, "seebeck_coefficient_by_axis_microvolt_per_K": {"a": {"300 K": [-375, -184, -51, null], "600 K": [-459, -264, -98, null], "900 K": [-510, -314, -135, null]}, "c": {"300 K": [-360, -174, -50, null], "600 K": [-450, -257, -96, null], "900 K": [-505, -309, -134, null]}}, "conductivity_over_relaxation_time_1e18_per_ohm_m_s": {"300 K": [0.072, 0.73, 7.0, null], "600 K": [0.072, 0.72, 6.9, null], "900 K": [0.07, 0.7, 6.7, null]}, "conductivity_over_relaxation_time_by_axis_1e18_per_ohm_m_s": {"a": {"300 K": [0.054, 0.56, 5.7, null], "600 K": [0.057, 0.57, 5.6, null], "900 K": [0.056, 0.56, 5.5, null]}, "c": {"300 K": [0.11, 1.0, 9.6, null], "600 K": [0.1, 1.0, 9.4, null], "900 K": [0.098, 0.97, 9.2, null]}}, "fermi_level_above_the_conduction_band_bottom_eV": {"300 K": [-0.05, 0.03, 0.2, null], "600 K": [-0.15, -0.02, 0.19, null], "900 K": [-0.27, -0.08, 0.17, null]}, "conductivity_mass_in_electron_masses": {"300 K": [0.39, 0.39, 0.4, null], "600 K": [0.39, 0.39, 0.41, null], "900 K": [0.4, 0.4, 0.42, null]}, "seebeck_mass_in_electron_masses": {"300 K": [0.37, 0.37, 0.37, null], "600 K": [0.37, 0.37, 0.37, null], "900 K": [0.37, 0.37, 0.38, null]}, "highest_power_factor_over_relaxation_time_1e10_W_per_m_K2_s": {"300 K": 2.5, "600 K": 6.8, "900 K": 12}, "doping_at_that_power_factor_per_cm3": {"300 K": 2e+19, "600 K": 5e+19, "900 K": 1e+20}, "seebeck_coefficient_at_that_power_factor_microvolt_per_K": {"300 K": -130, "600 K": -134, "900 K": -137}, "gap_of_these_bands_eV": 2.91}, "structure": {"cell": {"a": 4.134, "c": 4.281}, "sites": [["Pb", "1a", 0, 0, 0], ["Zr", "1b", 0.5, 0.5, 0.4279], ["O", "1b", 0.5, 0.5, 0.8878], ["O", "2c", 0.5, 0, 0.3483]], "relaxed_in": "r²SCAN", "starting_structure": "a calculated one from the Open Quantum Materials Database"}, "ground_state": {"method": "r²SCAN", "program": "dft", "energy_above_hull_meV_per_atom": 48, "magnetic_order": "none"}, "notes_on_the_results": {"notes": ["The bands are r²SCAN's, corrected by a fit to HSE06's own levels at 64 k-points. Near the edges the fit misses a point that is left out of it by about 3 meV, on average.", "The bands have a gap of 2.91 eV, against a gap of 2.32 eV in r²SCAN with spin–orbit coupling.", "Within 0.3 eV of their bottom, the conduction bands have minima at Z (one valley). Valleys with a barrier of under 15 meV between them count as one.", "A null Seebeck coefficient at one doping is where the Fermi level would lie over 0.5 eV beyond the gap, which wasn't calculated.", "The remaining notes are on the crystal's structure and ground state.", "Another structure of this formula, a measured one (COD 2003071) in space group Pbam, lies 14 meV per atom below the crystal."]}, "run_times": {"this_property": ["r²SCAN+SOC single point with band energies, 5 runs (5 atoms, 128 k-points): from 7 s (bands at 3 k-points) to 18 s (bands at 62 k-points) on 4 vCPUs (AMD EPYC), summing to 62 s.", "r²SCAN+SOC single point with band energies (5 atoms, 128 k-points, bands at 104 k-points): 10 s on 16 vCPUs (AMD EPYC).", "Gaussian-process model of a hybrid's correction to the bands, 3 runs: 1 to 2 s each on 4 vCPUs, summing to 4 s.", "HSE06+SOC single point with band energies, 2 runs (5 atoms, 5×5×5 k-mesh, light settings): 35 s (bands at 26 k-points) and 43 s (bands at 20 k-points) on 16 vCPUs (AMD EPYC).", "BoltzTraP2, band interpolation and Boltzmann transport (5 atoms, 8 bands, 192 irreducible k-points): 17 s on 4 vCPUs (Intel Xeon).", "BoltzTraP2, band interpolation and search for valleys (5 atoms, 8 bands, 192 irreducible k-points): 14 s on 4 vCPUs (Intel Xeon).", "Together these used 30 vCPU-minutes."]}}